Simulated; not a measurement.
{"formula": "AgPuS2", "space_group": "P2_1/m", "property": "altermagnetism and spin splitting", "method": {"name": "r²SCAN", "program": "dft", "known_error": "Its classing of a given order agreed with a second analysis for all 137 antiferromagnets in our tests, so it is as sure as the calculated order and structure."}, "notes": ["In the calculated order, spins are opposed in all of the Pu–Pu pairs at 4.09 Å and in none at 4.15 Å. The real crystal's pattern can be another.", "The values leave out spin–orbit coupling.", "The remaining notes are on the crystal's structure and ground state.", "A partly filled 5f shell has several states in r²SCAN, and a calculation can end in one that is up to 0.1 eV per atom above the lowest, with another gap and another ranking of the magnetic orders.", "The moments on plutonium are the spins alone, without the orbital moment, which opposes the spin and is usually as large or larger. The real moments on plutonium, and their order, may be quite different, or they may vanish. With five 5f electrons plutonium's real moment is about 1 μB at most, and with six it is zero, so a larger spin here doesn't mean a larger real moment.", "r²SCAN puts the filled 5f levels of plutonium too high and the empty ones too low, so the real gap may be much wider than r²SCAN's.", "With spin–orbit coupling a gap in r²SCAN is usually too narrow, so it needn't be nearer the real one than the gap without.", "r²SCAN can choose the wrong magnetic order, or give one to a crystal that really has none."], "structure": {"cell": {"a": 6.57, "b": 4.145, "c": 7.286, "beta": 92.83}, "sites": [["Ag", "2e", 0.0931, 0.25, 0.3655], ["Pu", "2e", 0.4934, 0.25, 0.7579], ["S", "2e", 0.2835, 0.25, 0.0784], ["S", "2e", 0.7221, 0.25, 0.4356]], "relaxed_in": "r²SCAN", "starting_structure": "a calculated one from the Alexandria database"}, "values": {"is_altermagnet": false, "largest_spin_moment_within_a_sphere_μB": 4.72}, "ground_state": {"method": "r²SCAN", "program": "dft", "energy_above_hull_meV_per_atom": 34, "magnetic_order": "antiferromagnetic"}, "notes_on_the_results": {"notes": ["It isn't an altermagnet, since an inversion takes one spin's atoms to the other's, which makes the two spins' bands the same at every k-point. None of the orders that were searched is one."]}}